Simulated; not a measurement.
{"formula": "Ta4AlC3", "space_group": "P6_3/mmc", "property": "the optical frequencies, with the atoms that move in each", "method": {"name": "lattice dynamics at Γ, starting from the crystal as relaxed in optB86b-vdW", "program": "VASP 6.6.1", "run_in": "optB86b-vdW", "as_run": ["VASP calculated the vibrations at Γ from displacements in optB86b-vdW, for the relaxed crystal."], "in_general": "The harmonic frequencies at the zone centre of the primitive cell are calculated in the ground state's own method and magnetic order, for a metal or an insulator. They leave out the longitudinal shift, anharmonicity and the rest of the zone, so they can't show that a crystal is stable. Against 15 or more crystals' measurements, r²SCAN's and HSE06's highest frequency was typically 2 or 3% off, more if soft. Our DFT code gives the force constants, or VASP the forces on displaced atoms, from which our own scripts take them. The scripts impose the crystal's symmetry and the acoustic sum rule, and find the modes.", "caveats": ["Two forms have this group. This is α, of the Ti₄AlN₃ type, and β is calculated apart."]}, "notes": ["VASP calculated the vibrations at Γ from displacements in optB86b-vdW, for the relaxed crystal."], "structure": {"cell": {"a": 3.125, "c": 24.171}, "sites": [["Ta", "4e", 0, 0, 0.1576], ["Ta", "4f", "1/3", "2/3", 0.0551], ["Al", "2c", "1/3", "2/3", 0.25], ["C", "2a", 0, 0, 0], ["C", "4f", "1/3", "2/3", 0.6081]], "relaxed_in": "optB86b-vdW", "starting_structure": "a measured one from the Crystallography Open Database"}, "values": {"lowest_optical_vibration_at_Γ_in_cm⁻¹": 40, "highest_vibration_at_Γ_without_the_longitudinal_shift_in_cm⁻¹": 680}, "notes_on_the_results": {"notes": ["Optical vibrations at Γ in cm⁻¹, each with the element that has the largest share of its kinetic energy: 40 (×2, 95% Ta), 59 (95% Ta), 66 (×2, 91% Ta), 82 (×2, 97% Ta), 99 (91% Ta), 118 (×2, 93% Ta), 124 (×2, 96% Ta), 125 (×2, 99% Ta), 129 (98% Ta), 129 (×2, 100% Ta), 175 (95% Ta), 176 (×2, 90% Al), 176 (×2, 90% Al), 188 (100% Ta), 204 (98% Ta), 210 (100% Ta), 335 (92% Al), 336 (91% Al), 557 (×2, 97% C), 558 (×2, 97% C), 606 (95% C), 606 (95% C), 646 (×2, 98% C), 647 (97% C), 647 (98% C), 648 (×2, 97% C), 649 (×2, 98% C), 650 (×2, 97% C), 678 (100% C), 680 (100% C).", "Each element's frequency in cm⁻¹, if one of its atoms moved in every primitive cell, all in step, with the other atoms held, as a root mean square over sites and directions: Ta 148, Al 233 and C 620. That leaves out the forces between an atom and its own copies, the nearest 3.1 Å away, so an atom that moved alone could be far faster. The root mean square of all the frequencies at Γ, with the three acoustic ones as zero, is 403 cm⁻¹."]}, "run_times": {"this_calculation": ["VASP, optB86b-vdW forces in one displaced cell for Γ phonons, 12 runs (16 atoms, 512 k-points): 6.6 to 23 min each on 16 vCPUs, summing to 3.0 h."]}}